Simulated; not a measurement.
{"formula": "YMgAl", "space_group": "Imma", "property": "plasma frequency and Fermi velocity", "method": {"name": "r²SCAN", "program": "The DFT code and BoltzTraP2 26.3.1", "known_error": "In our tests on 28 metals, its plasma frequencies missed the measured ones by 13% in the median and were mostly too high, most of all in the magnets Fe and FeSn, at 1.7 and 2.6 times the measured."}, "notes": ["BoltzTraP2 interpolated the bands from 621 irreducible k-points. The sums over the Fermi surface are at 300 K, without spin–orbit coupling. The plasma frequency is Drude's, unscreened. All electrons are taken to have one mean free path λ, which isn't calculated. Correlations that make electrons heavier are left out."], "values": {"plasma_frequency_eV": 4.07, "rms_fermi_velocity_1e5_m_per_s": 4.84, "resistivity_times_mean_free_path_1e-16_ohm_m2": 15.3, "lowest_plasma_frequency_eV": 3.8, "highest_plasma_frequency_eV": 4.54, "resistivity_times_mean_free_path_along_best_axis_1e-16_ohm_m2": 12.7, "resistivity_times_mean_free_path_along_worst_axis_1e-16_ohm_m2": 17.5}, "structure": {"cell": {"a": 5.697, "b": 5.861, "c": 8.155}, "sites": [["Y", "4e", 0, 0.25, 0.6307], ["Mg", "4c", 0.25, 0.25, 0.25], ["Al", "4a", 0, 0, 0]], "relaxed_in": "r²SCAN", "starting_structure": "a calculated one from the Alexandria database"}, "ground_state": {"method": "r²SCAN", "program": "dft", "energy_above_hull_meV_per_atom": 45, "magnetic_order": "none"}, "notes_on_the_results": {"notes": ["The plasma frequency is 4.54 eV along b, 3.82 along c and 3.80 along a, with a root mean square of 4.07. On their own k-mesh, these sums have 0.61 states per eV and atom at the Fermi level.", "The resistivity times λ is 12.7 × 10⁻¹⁶ Ω m² along b, 16.6 along a and 17.5 along c, with a harmonic mean of 15.3.", "The remaining notes are on the crystal's structure and ground state.", "The crystal lies 45 meV per atom above another structure of this formula, one from the Materials Project in space group P-62m."]}, "run_times": {"this_property": ["r²SCAN single point with band energies (6 atoms, 7×7×7 k-mesh, bands at 95 k-points): 16 s on 4 vCPUs (Intel Xeon).", "r²SCAN single point with band energies, 4 runs (6 atoms, 7×7×7 k-mesh): from 5 s (bands at 244 k-points) to 22 s (bands at 621 k-points) on 16 vCPUs (Intel Xeon), summing to 46 s.", "BoltzTraP2, band interpolation and Boltzmann transport, 3 runs (6 atoms, 4 bands): from 5 s (95 irreducible k-points) to 6 s (244 irreducible k-points) on 4 vCPUs (AMD EPYC), summing to 16 s.", "Together these used 14 vCPU-minutes."]}}